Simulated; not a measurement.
{"formula": "Ca8Pd2Sn", "space_group": "C2/m", "property": "Mössbauer parameters", "of": {"nucleus": "119Sn"}, "method": {"name": "r²SCAN", "program": "dft", "known_error": "In our tests its isomer shifts missed 27 measured ones by 0.12 mm/s on average, and its splittings were typically a quarter off, and too large for tin(II)."}, "notes": ["The parameters are for atoms at rest. Velocities are for the γ ray of 23.87 keV. The splitting has the sign of eQVzz, for the excited level's tabulated quadrupole moment Q of −132 mb (Stone, IAEA, INDC(NDS)-0833, 2021).", "The isomer shift is against CaSnO₃ or SnO₂, from the density at the nucleus by a straight line that is fitted to the measured shifts of 27 sites. How well it ranks similar crystals hasn't been tested.", "Spin–orbit coupling is left out, which can move the gradients at and beside Sn. In our tests it moved some heavy elements' by next to nothing, and Bi's in Bi₂Se₃ by over half."], "structure": {"cell": {"a": 9.272, "b": 13.584, "c": 5.602, "beta": 103.86}, "sites": [["Ca", "4g", 0, 0.243, 0], ["Ca", "4i", 0.3754, 0, 0.1941], ["Ca", "8j", 0.1944, 0.1321, 0.5813], ["Pd", "4h", 0, 0.3167, 0.5], ["Sn", "2a", 0, 0, 0]], "relaxed_in": "r²SCAN", "starting_structure": "a calculated one from the Alexandria database"}, "values": {"sites": {"Sn": {"isomer_shift_mm_per_s": 1.87, "quadrupole_splitting_mm_per_s": -0.71, "Vzz_1e21_V_per_m2": 8.36, "asymmetry": 0.43, "Vzz_axis": "along c"}}}, "ground_state": {"method": "r²SCAN", "program": "dft", "energy_above_hull_meV_per_atom": 78, "magnetic_order": "none"}, "notes_on_the_results": {"notes": ["By Löwdin's projections, Sn's valence shell holds 1.51 s and 3.67 p electrons, of which the p orbital along the axis of Vzz holds 1.18 electrons, and the two across it 1.25 each on average. These counts move charge from anions to cations, so they compare only between sites with like neighbours, and to about 0.03 electron. In our tests an imbalance of under 0.2 electron followed the gradient poorly. In a few test crystals an s electron was worth about +3.6 mm/s of shift, and a p electron −0.4."]}, "run_times": {"this_property": ["r²SCAN single point with electric field gradients, 2 runs (11 atoms): 20 s (288 k-points) and 38 s (588 k-points) on 16 vCPUs (Intel Xeon).", "r²SCAN single point (11 atoms, 288 k-points): 26 s on 16 vCPUs (Intel Xeon).", "Together these used 22 vCPU-minutes."]}}